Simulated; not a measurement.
{"formula": "Sr2V2O7", "space_group": "C2/m", "property": "point defect", "of": {"defect": "Mo on V's site"}, "method": {"name": "DD-RSH-CAM supercell at one k-point, with the atoms held where r²SCAN left them after a search in PBEsol, and corrected for its size", "program": "VASP 6.6.1, with our DFT code for the band gap and the permittivities, and pydefect 0.10.1 for the correction", "known_error": "Seventeen donors' levels were 0.19 eV from measured ones on average, but the six deeper than 0.1 eV were 0.4 off and the worst 1.7."}, "notes": ["Charges from +1 to −1 were calculated, in a supercell of 55 atoms whose images lie 9.7 Å apart. There, at one mean-value k-point, away from Γ, VASP relaxed ten defect structures with PBEsol, and then, with r²SCAN, the best at each charge that the defect held. A relaxation stops, often at its first step in the second functional, once it is predicted to gain under 4 meV more in the first or 8 meV in the second, and that gain is counted. One that runs out of steps may have up to 50 meV left. The size correction (after Kumagai and Oba) uses a static permittivity of 7.9 to 9.2 by axis.", "Only the nearest neighbours are listed, so longer bonds may be left out.", "The remaining notes are on the crystal's structure and ground state.", "In our tests on thirteen oxides of pentavalent V, the gap in r²SCAN was from 13% narrower than the measured one to 30% wider, and more often wider."], "caution": "Some of these results are doubtful; see the notes after them.", "values": {"host_band_gap_eV": 7.05, "stable_charges": [1, 0], "transition_levels": [{"charges": "+1/0", "above_valence_band_eV": 4.89, "below_conduction_band_eV": 2.17}]}, "structure": {"cell": {"a": 7.604, "b": 9.711, "c": 4.994, "beta": 101.29}, "sites": [["Sr", "4g", 0, 0.3012, 0], ["V", "4i", 0.2186, 0, 0.4168], ["O", "2c", 0, 0, 0.5], ["O", "4i", 0.3717, 0, 0.7096], ["O", "8j", 0.2408, 0.143, 0.2331]], "relaxed_in": "r²SCAN", "starting_structure": "a calculated one from the Alexandria database"}, "ground_state": {"method": "r²SCAN", "program": "our DFT code", "energy_above_hull_meV_per_atom": 26, "magnetic_order": "none"}, "notes_on_the_results": {"notes": ["VASP then ran DD-RSH-CAM on three of the defect's structures and on the perfect cell, with the atoms held. Those are the states that were stable in r²SCAN or might become so, with any other spin that lay lowest in PBEsol but that neither of the two could hold, and the hybrid hasn't tested any other charge. The valence-band top is the perfect cell's highest level, moved by r²SCAN's step from its k-point to the true top, and the gap of 7.1 eV is DD-RSH-CAM's by our DFT code. DD-RSH-CAM's share of exact exchange falls from 100% at short range to 30% at long range, which is the inverse of the crystal's electronic permittivity, and is half way between at 0.4 Å. Where a band edge is made of d levels whose shell isn't full, DD-RSH-CAM's gap can be far too wide: by 1 to 3 eV in the monoxides from MnO to NiO (Liu et al., 2020, J. Phys.: Condens. Matter 32, 015502). In our tests it is 0.7 eV too wide in TiO₂, whose shell is empty, and in LiCoO₂, whose cobalt has no moment, it is 6.5 eV where HSE06 gives 4.2.", "As the Fermi level rises through the gap, the defect's charge goes from +1 to 0. (+1/0) lies 4.89 eV above the valence-band top and 2.17 eV below the conduction-band bottom. No negative state was found to be stable in the gap (though the crossing (0/−1) lies only 0.49 eV inside the conduction band).", "Counting from the valence-band top, the study from r²SCAN's energies, in HSE06's gap of 4.9 eV, has (+1/0) at 3.77 eV. That puts (+1/0) 1.13 eV below HSE06's conduction-band bottom.", "At a charge of +1, it has 4 O at 1.74 to 1.81 Å, where V had 4 O at 1.68 to 1.79 Å. At a charge of 0, with one unpaired electron and 78% of the atoms' spin on one V, it has 4 O at 1.77 to 1.84 Å, where V had 4 O at 1.68 to 1.79 Å.", "At a charge of 0, DD-RSH-CAM leaves a force of 5.1 eV/Å, net of any in the perfect cell, on an atom, so that state might gain up to some tenths of an eV by relaxing.", "Where Mo has a partly filled d or f shell, its levels are less sure, since its structures and spins come from semilocal functionals, and a hybrid too can misplace such a shell. At a charge of −1 the extra electrons spread widely from each of the search's usual starting structures that settled in PBEsol, whose conduction band lies too low. A DX centre isn't ruled out.", "The remaining notes are on the crystal's structure and ground state.", "The crystal lies 26 meV per atom above another structure of this formula, in space group P4_1."]}, "run_times": {"this_property": ["Our DFT code, r²SCAN DFPT permittivity and Born charges with their ground state (11 atoms, 48 k-points, further k-points of its own for the field's response): 10 s on 16 vCPUs (AMD EPYC).", "Our DFT code, RPA@r²SCAN dielectric matrix at one q-point with its ground state (11 atoms, 3 k-points, 754 empty bands, 150 eV screening cutoff): 10 s on 16 vCPUs (AMD EPYC).", "Our DFT code, DD-RSH-CAM single point (11 atoms, 36 k-points): 31 s on 16 vCPUs (AMD EPYC).", "Our DFT code, DD-RSH-CAM's screened stand-in single point with band energies (11 atoms, 36 k-points, bands at 4 k-points): 42 s on 16 vCPUs (AMD EPYC).", "Our DFT code, r²SCAN single point (11 atoms, 48 k-points): 9 s on 4 vCPUs (AMD EPYC).", "Our DFT code, HSE06 single point with band energies (11 atoms, 36 k-points, bands at 4 k-points): 41 s on 16 vCPUs (AMD EPYC).", "Our DFT code, r²SCAN single point with band energies (11 atoms, 135 k-points, bands at 4 k-points): 10 s on 4 vCPUs (AMD EPYC).", "Our DFT code, r²SCAN DFPT Γ-point phonons, permittivity and Born charges with their ground state (11 atoms, 48 k-points, further k-points of its own for the field's response): 23 s on 16 vCPUs (AMD EPYC).", "pydefect, finite-size charge corrections, 12 runs: 2 to 3 s each on 4 vCPUs, summing to 25 s.", "Its runs, timed or not, include those on the perfect crystal, and the semilocal search for the defect's structures."]}}